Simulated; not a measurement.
{"formula": "AgBiPdF6", "space_group": "P4_2nm", "property": "refractive index and optical absorption", "method": {"name": "r²SCAN by independent particles, moved to HSE06's gap, without excitons, local fields, phonons or spin–orbit coupling", "program": "dft", "known_error": "We have no test on magnets, and in our tests on 54 other crystals with direct gaps over 1.2 eV, it missed the refractive index measured below the gap by 3% on average."}, "notes": ["Spin–orbit coupling, which is left out, may change the gap and this spectrum.", "The onsets share the error of HSE06's gap. In our one test on a magnet of a 4d or 5d metal HSE06's gap was about 2 eV wider than the measured one, and in 44 magnetic insulators of 3d metals it missed by 0.7 eV on average.", "The remaining notes are on the crystal's structure and ground state.", "With spin–orbit coupling a gap in r²SCAN is usually too narrow, so it needn't be nearer the real one than the gap without.", "r²SCAN can choose the wrong magnetic order, or give one to a crystal that really has none."], "caution": "Some of these results are doubtful; see the notes after them.", "values": {"refractive_index_at_long_wavelengths": 1.75, "electronic_permittivity": 3.05, "refractive_index_at_589_nm": 1.81, "refractive_index_at_589_nm_by_polarisation": {"across c": 1.8, "along c": 1.82}, "birefringence_at_long_wavelengths": 0.027, "birefringence_at_589_nm": 0.02, "abbe_number": 12, "onset_of_direct_absorption_at_1_per_μm_eV": 3.11, "onset_above_band_gap_eV": 0.04, "onset_of_direct_absorption_at_10_per_μm_eV": 3.23, "direct_absorption_at_589_nm_per_μm": 0, "efficiency_of_an_ideal_solar_cell_0.5_μm_thick_by_direct_absorption_percent": 3.4}, "structure": {"cell": {"a": 5.253, "c": 10.773}, "sites": [["Ag", "2a", 0, 0, 0], ["Bi", "2a", 0, 0, 0.332], ["Pd", "2a", 0, 0, 0.666], ["F", "4c", 0.1822, 0.1822, 0.5055], ["F", "4c", 0.1962, 0.1962, 0.817], ["F", "4c", 0.207, 0.207, 0.1793]], "relaxed_in": "r²SCAN", "starting_structure": "a calculated one from the Alexandria database"}, "ground_state": {"method": "r²SCAN", "program": "dft", "energy_above_hull_meV_per_atom": 78, "magnetic_order": "antiferromagnetic"}, "notes_on_the_results": {"notes": ["Every transition is moved up by 1.57 eV, which makes the least direct gap 3.08 eV, as in HSE06. That is also its band gap, to within 0.02 eV.", "The transition across r²SCAN's least direct gap is forbidden or nearly so: its Kane energy 2|p|²/m is under 0.01 eV. No transition at that point up to 3.0 eV higher has a mean Kane energy of 1 eV.", "The polarisations' onsets lie close together: their spread, from where one reaches 1 per μm to where all do, is 0.01 eV.", "Up to 10 eV, the mean ε₂, smoothed by 0.1 eV, has 5 peaks, of which the lowest in energy and the most prominent are 2.0 at 3.4 eV, 1.8 at 5.6 eV, 3.7 at 7.6 eV and 2.5 at 9.2 eV.", "Sunlight (AM1.5G) offers 1.5 mA/cm² above the band gap of 3.06 eV, of which a film 500 nm thick on a mirror, with no reflection at its front, absorbs 1.3. With only the radiative loss of a perfect absorber with that gap, a film's efficiency would be 3.4%. That is as uncertain as the absorption near the edge.", "The shift exceeds the gap that it corrects, so the strength of the absorption near the edge is uncertain. Where that absorption is strong, the index is uncertain too, even at long wavelengths. In a magnet one shift for all transitions is crude, and those within an ion's own shell, which colour many such crystals, are missing. With Bi, spin–orbit coupling could lower the edge by anything from almost nothing to about 1.2 eV, and no value from this spectrum is corrected for that. If p, d or f levels of Bi form a band edge, spin–orbit coupling mixes them, which can brighten a weak or forbidden transition, though not one that parity forbids.", "The remaining notes are on the crystal's structure and ground state.", "The ground state's band edges weren't searched for again with spin–orbit coupling, so its gap with that may be too wide.", "Without a U, the gap in r²SCAN of a compound with moments on an open d shell can be several times too narrow."]}, "run_times": {"this_property": ["HSE06 single point with band energies (36 atoms, 16 k-points, bands at 4 k-points, spin-polarised): 85 s on 32 vCPUs (AMD EPYC).", "r²SCAN single point with independent-particle optics (36 atoms, 64 k-points, 329 bands, k·p interpolation between the k-points, spin-polarised): 2.5 min on 16 vCPUs (AMD EPYC).", "r²SCAN single point with independent-particle optics (36 atoms, 64 k-points, 1 k-point for the optics, 74 empty bands, spin-polarised): 67 s on 16 vCPUs (AMD EPYC).", "Together these used 1.7 vCPU-hours."]}}